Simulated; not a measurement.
{"formula": "Mo5Si3", "space_group": "I4/mcm", "property": "relaxed structure and ground state", "method": {"name": "PBEsol", "program": "dft", "in_general": "The crystal is relaxed with density functional theory in a plane-wave PAW code, using PBEsol, a GGA functional, with spin. DFT starts from a learned potential's guess (PET-MAD or PET-OMat) where that lies near the starting structure, and from the starting structure too where the guess goes far. A few collinear magnetic orders are tried wherever a moment survives, and the relaxation keeps the starting symmetry unless such an order lowers it. All this is at 0 K, for perfectly ordered crystals, without zero-point energy, spin–orbit coupling, a Hubbard U or long-range dispersion forces."}, "values": {"volume_Å3_per_atom": 14.04, "density_g_per_cm3": 8.34, "formation_energy_eV_per_atom": -0.458, "band_gap_eV": 0.0, "magnetic_order": "none"}, "structure": {"cell": {"a": 9.603, "c": 4.872}, "sites": [["Mo", "4b", 0, 0.5, 0.25], ["Mo", "16k", 0.0766, 0.2243, 0], ["Si", "4a", 0, 0, 0.25], ["Si", "8h", 0.1675, 0.6675, 0]], "relaxed_in": "PBEsol", "starting_structure": "a measured one from the Crystallography Open Database", "before_relaxation": {"space_group": "I4/mcm", "cell": {"a": 9.62, "c": 4.9}, "sites": [["Mo", "4b", 0, 0.5, 0.25], ["Mo", "16k", 0.074, 0.223, 0], ["Si", "4a", 0, 0, 0.25], ["Si", "8h", 0.17, 0.67, 0]]}}, "measured": ["Measured at an unlisted temperature: a = 9.620 Å and c = 4.900 Å (Acta Chemica Scandinavica 9, 1107, 1955; COD 1537674). The relaxed volume is 0.9% smaller. In the measured cell, the relaxed fractional coordinates put every atom within 0.04 Å of its measured place."], "notes_on_the_results": {"notes": ["Relaxed Mo₅Si₃: space group I4/mcm, 16 atoms in the primitive cell, 14.04 Å³ per atom, 8.34 g/cm³", "Neighbours: Mo1 has 10 Mo (2 at 2.44 and 8 at 3.01 Å) and 4 Si at 2.58 Å. Mo2 has 6 Si at 2.52 to 2.79 Å and 9 Mo at 2.70 to 3.22 Å. Si1 has 2 Si at 2.44 Å and 8 Mo at 2.58 Å. Si2 has 10 Mo at 2.52 to 2.79 Å.", "Formation energy: −0.458 eV per atom, from bcc Mo (space group Im-3m) and Si (space group Fd-3m).", "Magnetism: no moments. No lower state came from starting with parallel spins.", "Band gap (PBEsol): none, so it is a metal. The density of states at the Fermi level, averaged over about 0.1 eV, is 0.53 per eV per atom."]}, "run_times": {"this_calculation": ["The learned potential PET-MAD, first guess at the structure, which DFT may not use (16 atoms): 11 s on 4 vCPUs (AMD EPYC).", "PBEsol single point, 5 runs (16 atoms): from 5 s (160 k-points, light settings) to 12 s (45 k-points, spin-polarised) on 4 vCPUs (AMD EPYC), summing to 44 s.", "PBEsol relaxation (16 atoms, 160 k-points, 5 steps): 18 s on 4 vCPUs (AMD EPYC).", "PBEsol relaxation (16 atoms, 375 k-points, 4 steps): 6 s on 16 vCPUs (AMD EPYC).", "PBEsol single point with band energies (16 atoms, 192 k-points, bands at 129 k-points): 12 s on 16 vCPUs (AMD EPYC).", "Together these used 9.7 vCPU-minutes."]}}